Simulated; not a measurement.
{"formula": "Ga2S3", "space_group": "Cc", "property": "the optical frequencies, with the atoms that move in each", "method": {"name": "lattice dynamics at Γ, starting from the crystal as relaxed in vdW-DF3-opt2", "program": "VASP 6.6.1", "run_in": "vdW-DF3-opt2", "as_run": ["VASP calculated the vibrations at Γ from displacements in vdW-DF3-opt2, for the relaxed crystal."], "in_general": "The harmonic frequencies at the zone centre of the primitive cell are calculated in the ground state's own method and magnetic order, for a metal or an insulator. They leave out the longitudinal shift, anharmonicity and the rest of the zone, so they can't show that a crystal is stable. Against 15 or more crystals' measurements, r²SCAN's and HSE06's highest frequency was typically 2 or 3% off, more if soft. Our DFT code gives the force constants, or VASP the forces on displaced atoms, from which our own scripts take them. The scripts impose the crystal's symmetry and the acoustic sum rule, and find the modes."}, "notes": ["VASP calculated the vibrations at Γ from displacements in vdW-DF3-opt2, for the relaxed crystal."], "values": {"lowest_optical_vibration_at_Γ_in_cm⁻¹": 68, "highest_vibration_at_Γ_without_the_longitudinal_shift_in_cm⁻¹": 383}, "structure": {"cell": {"a": 11.124, "b": 6.403, "c": 7.061, "beta": 121.04}, "sites": [["Ga", "4a", 0, 0.0678, 0], ["Ga", "4a", 0.1587, 0.4032, 0.4914], ["S", "4a", 0.0225, 0.4189, 0.1066], ["S", "4a", 0.2081, 0.0837, 0.6332], ["S", "4a", 0.3617, 0.3996, 0.1137]], "relaxed_in": "vdW-DF3-opt2", "starting_structure": "a measured one from the Crystallography Open Database"}, "notes_on_the_results": {"notes": ["Optical vibrations at Γ in cm⁻¹, each with the element that has the largest share of its kinetic energy: 68 (56% Ga), 78 (64% Ga), 82 (69% S), 95 (73% Ga), 109 (78% Ga), 110 (64% S), 135 (59% Ga), 140 (67% Ga), 141 (54% Ga), 151 (67% Ga), 170 (52% S), 229 (88% S), 260 (52% Ga), 272 (59% S), 281 (59% S), 290 (70% S), 304 (80% S), 310 (85% S), 313 (79% S), 315 (80% S), 326 (94% S), 328 (87% S), 330 (95% S), 372 (69% S), 373 (66% S), 383 (76% S), 383 (77% S). In a polar crystal these are the transverse frequencies.", "Each element's frequency in cm⁻¹, if one of its atoms moved in every primitive cell, all in step, with the other atoms held, as a root mean square over sites and directions: Ga 200 and S 270. The root mean square of all the frequencies at Γ, with the three acoustic ones as zero, is 245 cm⁻¹."]}, "run_times": {"this_calculation": ["VASP, vdW-DF3-opt2 forces in one displaced cell for Γ phonons, 30 runs (10 atoms, 72 k-points): 75 s to 2.2 min each on 16 vCPUs, summing to 50 min."]}}